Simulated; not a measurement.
{"series": "Ions by the loss of X from RuHX, in the gas", "what_changes": "the ligand X", "about": "These values are gathered from the members' own records, and the series may have further members that aren't given here. A pair of members is compared in the methods that have both. The methods disagree on it if two put it in opposite orders, each by more than any stated margin, and it's otherwise too close to tell if one is within that margin. Signs are counted likewise. A percentage is null where the mean size is within the margin. Agreement between methods doesn't show that they're right.", "quantities": [{"quantity": "the threshold at 0 K of dissociative attachment, with the electron on what is lost, in eV", "methods_and_checks": ["A threshold is the least energy that an electron has to bring for the parts at rest, with no barrier or resonance calculated, and a negative one means that the step gives out energy. Single points in PySCF, in a triple-zeta basis with diffuse functions (quadruple zeta for CCSD(T)), on ωB97X-D3(BJ) structures, with a shared spin–orbit shift and, unless the value is vertical, zero-point energy. A member may never have been made. Each ion has the lowest form that any start reached. Other isomers weren't searched for, and may lie lower. Thresholds of attachment aren't checked against measurements."], "members": [{"member": "e⁻ + RuCpH → RuH + Cp⁻ (X = Cp)", "ωB97M-V": 1.97, "PBE0-D3(BJ)": 1.87, "r²SCAN-D4": 1.97, "B2GP-PLYP-D3(BJ)": 2.24, "CCSD(T)": 2.27}, {"member": "e⁻ + Ru(MeCp)H → RuH + MeCp⁻ (X = MeCp, methylcyclopentadienyl)", "ωB97M-V": 2.12, "PBE0-D3(BJ)": 2.03, "r²SCAN-D4": 2.15, "B2GP-PLYP-D3(BJ)": 2.44, "CCSD(T)": 2.45}, {"member": "e⁻ + RuH2 → RuH + H⁻ (X = H)", "ωB97M-V": 1.86, "PBE0-D3(BJ)": 1.92, "r²SCAN-D4": 1.97, "B2GP-PLYP-D3(BJ)": 2.01, "CCSD(T)": 1.9}, {"member": "e⁻ + RuHF → RuH + F⁻ (X = F)", "note": "The triplet of RuHF lies too close to its quintet to be sure of its spin.", "ωB97M-V": 1.03, "PBE0-D3(BJ)": 1.08, "r²SCAN-D4": 1.25, "B2GP-PLYP-D3(BJ)": 1.01, "CCSD(T)": 1.15}, {"member": "e⁻ + RuHCl → RuH + Cl⁻ (X = Cl)", "note": "The methods disagree on the spin of RuHCl: the triplet is lower in ωB97M-V, by up to 0.05 eV. The relaxed RuHCl is taken as the quintet in every method.", "ωB97M-V": -0.13, "PBE0-D3(BJ)": -0.03, "r²SCAN-D4": 0.06, "B2GP-PLYP-D3(BJ)": -0.07, "CCSD(T)": 0.01}], "agreement": {"margin": 0.05, "all methods": {"on_each_member's_sign": {"agree": 4, "disagree": 1}, "on_each_pair's_order": {"agree": 9, "disagree": 0, "too_close_to_tell": 1}}, "PBE0-D3(BJ) against ωB97M-V": {"on_each_member's_sign": {"agree": 4, "disagree": 0, "too_close_to_tell": 1}, "on_each_pair's_order": {"agree": 9, "disagree": 0, "too_close_to_tell": 1}, "mean_difference": 0.004, "mean_absolute_difference_as_percent_of_the_mean_size": 5.6, "mean_absolute_difference_in_changes_between_members_as_percent_of_their_mean_size": 10.1}, "r²SCAN-D4 against ωB97M-V": {"on_each_member's_sign": {"agree": 4, "disagree": 1}, "on_each_pair's_order": {"agree": 9, "disagree": 0, "too_close_to_tell": 1}, "mean_difference": 0.11, "mean_absolute_difference_as_percent_of_the_mean_size": 7.7, "mean_absolute_difference_in_changes_between_members_as_percent_of_their_mean_size": 11.0}, "B2GP-PLYP-D3(BJ) against ωB97M-V": {"on_each_member's_sign": {"agree": 5, "disagree": 0}, "on_each_pair's_order": {"agree": 10, "disagree": 0}, "mean_difference": 0.156, "mean_absolute_difference_as_percent_of_the_mean_size": 11.5, "mean_absolute_difference_in_changes_between_members_as_percent_of_their_mean_size": 16.4}, "CCSD(T) against ωB97M-V": {"on_each_member's_sign": {"agree": 4, "disagree": 0, "too_close_to_tell": 1}, "on_each_pair's_order": {"agree": 10, "disagree": 0}, "mean_difference": 0.186, "mean_absolute_difference_as_percent_of_the_mean_size": 13.1, "mean_absolute_difference_in_changes_between_members_as_percent_of_their_mean_size": 14.0}}}, {"quantity": "the threshold at 0 K of dissociative ionisation, in eV", "methods_and_checks": ["A threshold is the least energy that an electron has to bring for the parts at rest, with no barrier or resonance calculated, and a negative one means that the step gives out energy. Single points in PySCF, in a triple-zeta basis with diffuse functions (quadruple zeta for CCSD(T)), on ωB97X-D3(BJ) structures, with a shared spin–orbit shift and, unless the value is vertical, zero-point energy. A member may never have been made. Each ion has the lowest form that any start reached. Other isomers weren't searched for, and may lie lower. The check that follows covers only the members that are marked as within it. On 16 measured thresholds of dissociative ionisation (of halomethanes, three hydrides and three carbonyls), ωB97M-V is off by a mean of 0.25 eV (2.1%), which passes the limit of 3% that was set beforehand, as do its trends."], "members": [{"member": "e⁻ + RuCpH → RuH⁺ + Cp + 2 e⁻ (X = Cp)", "note": "The methods disagree on the spin of RuH⁺: the triplet is lower in ωB97M-V, by up to 0.20 eV. The relaxed RuH⁺ is taken as the quintet in every method. CCSD(T) is unsure, since its triples move it by 0.87 eV for this value.", "ωB97M-V": 11.98, "PBE0-D3(BJ)": 11.87, "r²SCAN-D4": 11.99, "B2GP-PLYP-D3(BJ)": 12.27, "CCSD(T)": 12.23}, {"member": "e⁻ + Ru(MeCp)H → RuH⁺ + MeCp + 2 e⁻ (X = MeCp, methylcyclopentadienyl)", "note": "The methods disagree on the spin of RuH⁺: the triplet is lower in ωB97M-V, by up to 0.20 eV. The relaxed RuH⁺ is taken as the quintet in every method. CCSD(T) is unsure, since its triples move it by 0.88 eV for this value.", "ωB97M-V": 11.95, "PBE0-D3(BJ)": 11.84, "r²SCAN-D4": 11.98, "B2GP-PLYP-D3(BJ)": 12.28, "CCSD(T)": 12.26}, {"member": "e⁻ + RuH2 → RuH⁺ + H + 2 e⁻ (X = H)", "note": "The methods disagree on the spin of RuH⁺: the triplet is lower in ωB97M-V, by up to 0.20 eV. The relaxed RuH⁺ is taken as the quintet in every method.", "ωB97M-V": 10.85, "PBE0-D3(BJ)": 10.77, "r²SCAN-D4": 10.98, "B2GP-PLYP-D3(BJ)": 10.72, "CCSD(T)": 10.78}, {"member": "e⁻ + RuHF → RuH⁺ + F + 2 e⁻ (X = F)", "note": "The methods disagree on the spin of RuH⁺: the triplet is lower in ωB97M-V, by up to 0.20 eV. The relaxed RuH⁺ is taken as the quintet in every method. The triplet of RuHF lies too close to its quintet to be sure of its spin.", "ωB97M-V": 12.6, "PBE0-D3(BJ)": 12.57, "r²SCAN-D4": 12.86, "B2GP-PLYP-D3(BJ)": 12.56, "CCSD(T)": 12.65}, {"member": "e⁻ + RuHCl → RuH⁺ + Cl + 2 e⁻ (X = Cl)", "note": "The methods disagree on the spin of RuHCl: the triplet is lower in ωB97M-V, by up to 0.05 eV. The relaxed RuHCl is taken as the quintet in every method. The methods disagree on the spin of RuH⁺: the triplet is lower in ωB97M-V, by up to 0.20 eV. The relaxed RuH⁺ is taken as the quintet in every method.", "ωB97M-V": 11.68, "PBE0-D3(BJ)": 11.76, "r²SCAN-D4": 11.96, "B2GP-PLYP-D3(BJ)": 11.63, "CCSD(T)": 11.69}], "agreement": {"margin": 0.05, "all methods": {"on_each_member's_sign": {"agree": 5, "disagree": 0}, "on_each_pair's_order": {"agree": 7, "disagree": 0, "too_close_to_tell": 3}}, "PBE0-D3(BJ) against ωB97M-V": {"on_each_member's_sign": {"agree": 5, "disagree": 0}, "on_each_pair's_order": {"agree": 9, "disagree": 0, "too_close_to_tell": 1}, "mean_difference": -0.05, "mean_absolute_difference_as_percent_of_the_mean_size": 0.7, "mean_absolute_difference_in_changes_between_members_as_percent_of_their_mean_size": 12.1}, "r²SCAN-D4 against ωB97M-V": {"on_each_member's_sign": {"agree": 5, "disagree": 0}, "on_each_pair's_order": {"agree": 7, "disagree": 0, "too_close_to_tell": 3}, "mean_difference": 0.142, "mean_absolute_difference_as_percent_of_the_mean_size": 1.2, "mean_absolute_difference_in_changes_between_members_as_percent_of_their_mean_size": 20.3}, "B2GP-PLYP-D3(BJ) against ωB97M-V": {"on_each_member's_sign": {"agree": 5, "disagree": 0}, "on_each_pair's_order": {"agree": 9, "disagree": 0, "too_close_to_tell": 1}, "mean_difference": 0.08, "mean_absolute_difference_as_percent_of_the_mean_size": 1.4, "mean_absolute_difference_in_changes_between_members_as_percent_of_their_mean_size": 33.2}, "CCSD(T) against ωB97M-V": {"on_each_member's_sign": {"agree": 5, "disagree": 0}, "on_each_pair's_order": {"agree": 9, "disagree": 0, "too_close_to_tell": 1}, "mean_difference": 0.11, "mean_absolute_difference_as_percent_of_the_mean_size": 1.2, "mean_absolute_difference_in_changes_between_members_as_percent_of_their_mean_size": 26.3}}}, {"quantity": "the threshold at 0 K of dissociative attachment, with the electron on what remains, in eV", "methods_and_checks": ["A threshold is the least energy that an electron has to bring for the parts at rest, with no barrier or resonance calculated, and a negative one means that the step gives out energy. Single points in PySCF, in a triple-zeta basis with diffuse functions (quadruple zeta for CCSD(T)), on ωB97X-D3(BJ) structures, with a shared spin–orbit shift and, unless the value is vertical, zero-point energy. A member may never have been made. Each ion has the lowest form that any start reached. Other isomers weren't searched for, and may lie lower. Thresholds of attachment aren't checked against measurements."], "members": [{"member": "e⁻ + RuCpH → RuH⁻ + Cp (X = Cp)", "note": "In ωB97M-V, RuH⁻ is a mixture of spins (⟨S²⟩ is 2.32, against 2.00 for a pure triplet), and no energy is corrected for that.", "ωB97M-V": 3.09, "PBE0-D3(BJ)": 3.0, "r²SCAN-D4": 2.95, "B2GP-PLYP-D3(BJ)": 3.56, "CCSD(T)": 3.34}, {"member": "e⁻ + Ru(MeCp)H → RuH⁻ + MeCp (X = MeCp, methylcyclopentadienyl)", "note": "In ωB97M-V, RuH⁻ is a mixture of spins (⟨S²⟩ is 2.32, against 2.00 for a pure triplet), and no energy is corrected for that.", "ωB97M-V": 3.06, "PBE0-D3(BJ)": 2.98, "r²SCAN-D4": 2.94, "B2GP-PLYP-D3(BJ)": 3.58, "CCSD(T)": 3.37}, {"member": "e⁻ + RuH2 → RuH⁻ + H (X = H)", "note": "In ωB97M-V, RuH⁻ is a mixture of spins (⟨S²⟩ is 2.32, against 2.00 for a pure triplet), and no energy is corrected for that.", "ωB97M-V": 1.96, "PBE0-D3(BJ)": 1.9, "r²SCAN-D4": 1.94, "B2GP-PLYP-D3(BJ)": 2.01, "CCSD(T)": 1.88}, {"member": "e⁻ + RuHF → RuH⁻ + F (X = F)", "note": "The triplet of RuHF lies too close to its quintet to be sure of its spin. In ωB97M-V, RuH⁻ is a mixture of spins (⟨S²⟩ is 2.32, against 2.00 for a pure triplet), and no energy is corrected for that.", "ωB97M-V": 3.71, "PBE0-D3(BJ)": 3.7, "r²SCAN-D4": 3.83, "B2GP-PLYP-D3(BJ)": 3.86, "CCSD(T)": 3.76}, {"member": "e⁻ + RuHCl → RuH⁻ + Cl (X = Cl)", "note": "The methods disagree on the spin of RuHCl: the triplet is lower in ωB97M-V, by up to 0.05 eV. The relaxed RuHCl is taken as the quintet in every method. In ωB97M-V, RuH⁻ is a mixture of spins (⟨S²⟩ is 2.32, against 2.00 for a pure triplet), and no energy is corrected for that.", "ωB97M-V": 2.79, "PBE0-D3(BJ)": 2.89, "r²SCAN-D4": 2.92, "B2GP-PLYP-D3(BJ)": 2.93, "CCSD(T)": 2.79}], "agreement": {"margin": 0.05, "all methods": {"on_each_member's_sign": {"agree": 5, "disagree": 0}, "on_each_pair's_order": {"agree": 7, "disagree": 0, "too_close_to_tell": 3}}, "PBE0-D3(BJ) against ωB97M-V": {"on_each_member's_sign": {"agree": 5, "disagree": 0}, "on_each_pair's_order": {"agree": 9, "disagree": 0, "too_close_to_tell": 1}, "mean_difference": -0.028, "mean_absolute_difference_as_percent_of_the_mean_size": 2.3, "mean_absolute_difference_in_changes_between_members_as_percent_of_their_mean_size": 11.8}, "r²SCAN-D4 against ωB97M-V": {"on_each_member's_sign": {"agree": 5, "disagree": 0}, "on_each_pair's_order": {"agree": 7, "disagree": 0, "too_close_to_tell": 3}, "mean_difference": -0.006, "mean_absolute_difference_as_percent_of_the_mean_size": 3.6, "mean_absolute_difference_in_changes_between_members_as_percent_of_their_mean_size": 20.5}, "B2GP-PLYP-D3(BJ) against ωB97M-V": {"on_each_member's_sign": {"agree": 5, "disagree": 0}, "on_each_pair's_order": {"agree": 9, "disagree": 0, "too_close_to_tell": 1}, "mean_difference": 0.266, "mean_absolute_difference_as_percent_of_the_mean_size": 9.1, "mean_absolute_difference_in_changes_between_members_as_percent_of_their_mean_size": 33.4}, "CCSD(T) against ωB97M-V": {"on_each_member's_sign": {"agree": 5, "disagree": 0}, "on_each_pair's_order": {"agree": 9, "disagree": 0, "too_close_to_tell": 1}, "mean_difference": 0.106, "mean_absolute_difference_as_percent_of_the_mean_size": 4.7, "mean_absolute_difference_in_changes_between_members_as_percent_of_their_mean_size": 27.1}}}]}